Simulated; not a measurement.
{"formula": "FeCo7", "space_group": "Im-3m", "property": "relaxed structure and formation energy", "method": {"name": "r²SCAN", "program": "dft", "known_error": "On magnetic metals in our tests, it missed measured formation enthalpies by 0.08 eV per atom and volumes by 2% on average. Its competing phases and elements may have used any of our builds. Put on one zero, their energies agreed within 0.13 meV per atom in nine of ten, but about one magnetic run in fifty ended in another state."}, "notes": ["A learned potential took the relaxation's first steps, and DFT finished it. No distortion of lower symmetry was looked for, except any that an order of spins or orbitals brings, so the crystal may be unstable against one.", "The hull is built from a list of measured and predicted phases of these elements, in the same method. Most of those were relaxed by a learned potential and then loosely by DFT, which in a few left the potential's cell as it was.", "In our tests the cohesive energies of 22 transition metals missed by 0.4 eV per atom on average, and a compound carries its elements' errors in proportion.", "The states at the Fermi level are averaged over about 0.1 eV.", "A label such as Co1 counts that element's sites, in the structure's order.", "The formation energy is relative to ferromagnetic bcc Fe and ferromagnetic fcc Co (lower in r²SCAN than its usual form).", "r²SCAN puts the magnetic metals Cr, Fe and Co too low in energy beside many of their compounds, so one that has been made can seem unstable, most of all where that element is among its competing phases. In our tests, the formation energies of CoSb, Co₂P, Zr₂Co, HfCo₂, FeGe, FeSi and Cr₃Si lay about 0.1 to 0.2 eV per atom above measured ones, but those of Pt's alloys with Cr or Fe (CrPt₃, FePt, FePt₃ and Fe₃Pt) lay about as far below.", "r²SCAN can give a metal moments that are too large, or that the real one lacks, and can choose the wrong order."], "structure": {"cell": {"a": 5.615}, "sites": [["Fe", "2a", 0, 0, 0], ["Co", "6b", 0, 0.5, 0.5], ["Co", "8c", 0.25, 0.25, 0.25]], "relaxed_in": "r²SCAN", "before_relaxation": {"source": "a calculated one from the Alexandria database", "space_group": "Im-3m", "cell": {"a": 5.644}, "sites": [["Fe", "2a", 0, 0, 0], ["Co", "6b", 0, 0.5, 0.5], ["Co", "8c", 0.25, 0.25, 0.25]]}}, "values": {"formation_energy_eV_per_atom": -0.051, "energy_above_hull_meV_per_atom": 4, "cohesive_energy_eV_per_atom": 4.77, "band_gap_eV": 0.0, "states_at_fermi_level_per_eV_per_atom": 0.83, "unenhanced_sommerfeld_coefficient_mJ_per_K2_per_mol_of_atoms": 1.96, "density_g_per_cm3": 8.79, "volume_Å3_per_atom": 11.06, "magnetic_order": "ferromagnetic", "kind_of_order_is_decided_in_this_method": true, "net_moment_μB_per_formula_unit": 16.3, "dimensions_of_bonding": 3, "is_polar": false, "nearest_neighbours_Å": {"Co–Co": 2.43, "Fe–Co": 2.43}, "neighbours": {"Fe": "14 Co (8 at 2.43 and 6 at 2.81 Å)", "Co1": "12 Co (8 at 2.43 and 4 at 2.81 Å) and 2 Fe at 2.81 Å", "Co2": "2 Fe at 2.43 Å and 12 Co (6 at 2.43 and 6 at 2.81 Å)"}, "lowest_mixture_of_other_formulas": [{"formula": "Co", "share_of_atoms": 0.708}, {"formula": "Fe3Co4", "space_group": "I4/mmm", "share_of_atoms": 0.292, "formation_energy_eV_per_atom": -0.189, "structure_is_from": "Alexandria"}], "energy_above_that_mixture_meV_per_atom": 4}, "notes_on_the_results": {"notes": ["Another structure of this formula, one from Alexandria in space group Fm-3m, lies 40 meV per atom above the crystal."]}, "run_times": {"relaxation_and_ground_state": ["The learned potential PET-OMat, first guess at the structure, which DFT may not use (8 atoms): 11 s on 4 vCPUs (AMD EPYC).", "r²SCAN single point, 13 runs: from 9 s (8 atoms, 8×8×8 k-mesh, light settings) to 85 s (16 atoms, 256 k-points, spin-polarised, light settings) on 4 vCPUs (Intel Xeon), summing to 6.4 min.", "r²SCAN single point, 2 runs (16 atoms, spin-polarised): 19 s (500 k-points) and 20 s (256 k-points, light settings) on 16 vCPUs.", "r²SCAN relaxation (8 atoms, 8×8×8 k-mesh, spin-polarised, 5 steps): 33 s on 4 vCPUs (Intel Xeon).", "r²SCAN relaxation (16 atoms, 240 k-points, spin-polarised, 8 steps): 59 s on 16 vCPUs (Intel Xeon).", "r²SCAN single point with band energies (8 atoms, 10×10×10 k-mesh, bands at 107 k-points, spin-polarised): 8 s on 16 vCPUs (AMD EPYC).", "Together these used 57 vCPU-minutes."]}}